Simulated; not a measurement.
{"formula": "Hf5FeRu4", "space_group": "P4/mmm", "property": "magnetocrystalline anisotropy and orbital moments", "method": {"name": "r²SCAN with spin–orbit coupling, in the projected form, by second variation, summed by tetrahedra", "program": "dft", "known_error": "On 20 ferromagnetic metals in our tests, given their measured structures and orders, it had the measured easy direction for 16 and the anisotropy constant within a factor of two for 10, but another order can reverse its sign. r²SCAN has no unique form for spins that can tilt. On 60 random magnets with small cells, in the DFT code but with smearing, older PAW data and coarser k-meshes, the spin–orbit part in its multicollinear form, which we trust less, differed from the projected form's by a median of 21%, and had the other sign for 6. In the projected form, second variation came within 10% of self-consistent runs for 56 of the 58 of those that had both."}, "notes": ["The anisotropy is for 0 K, and includes the dipolar energy. We haven't tested the orbital moments against measurements.", "An element's sites are numbered as they come in the structure.", "The remaining notes are on the crystal's structure and ground state.", "r²SCAN puts the magnetic metals Cr, Fe and Co too low in energy beside many of their compounds, so one that has been made can seem unstable, most of all where that element is among its competing phases.", "r²SCAN can give a metal moments that are too large, or that the real one lacks, and can choose the wrong order."], "caution": "Some of these results are doubtful; see the notes after them.", "structure": {"cell": {"a": 3.216, "c": 16.038}, "sites": [["Hf", "1a", 0, 0, 0], ["Hf", "2g", 0, 0, 0.2024], ["Hf", "2g", 0, 0, 0.4044], ["Fe", "1d", 0.5, 0.5, 0.5], ["Ru", "2h", 0.5, 0.5, 0.1008], ["Ru", "2h", 0.5, 0.5, 0.3022]], "relaxed_in": "r²SCAN", "starting_structure": "a calculated one from the Alexandria database"}, "values": {"anisotropy_constant_MJ_per_m3": 0.07, "anisotropy_energy_meV_per_magnetic_atom": 0.072, "easy_axis": "c", "direction_is_clear_of_the_k_point_error": false, "orbital_moments_μB": {"spins along c": {"Hf3": -0.009, "Fe": 0.02, "Ru2": -0.003}, "spins along [110]": {"Hf3": -0.019, "Fe": 0.014, "Ru2": -0.001}}}, "ground_state": {"method": "r²SCAN", "program": "dft", "energy_above_hull_meV_per_atom": 13, "magnetic_order": "antiferromagnetic"}, "notes_on_the_results": {"notes": ["In the calculated order, spins are parallel out to 14.38 Å, and opposed in all of the Fe–Fe pairs at 16.04 Å and in none at 16.08 Å. The real crystal's pattern can be another.", "Spin–orbit coupling is added to the collinear state by second variation. In r²SCAN the spin moments within atomic spheres are Hf3 ±0.16, Fe ±1.19 μB.", "The easy axis comes out as c. Spins at right angles to it, along [110], cost 0.072 meV per magnetic atom more, so K = 0.070 MJ/m³, to within about 0.075 from the k-points and how they are summed. K is too near its error, so which direction is easier isn't settled.", "In meV per magnetic atom, the energy along [110] less that along c is made of +0.013 from spin–orbit coupling in second variation with smearing, +0.064 from removing the smearing and −0.005 from the dipolar fields between the atoms (without a sample's shape). Half the change in each element's spin–orbit energy is Hf +0.064, Fe −0.023, Ru −0.041. That splits what two elements cause together equally between them, and would add up to the first part if second order were exact. The shares leave out what removing the smearing adds, so they are at best a rough guide to which element causes the anisotropy.", "Orbital moments are means over a site's atoms, projected on orthogonalised (Löwdin) atomic orbitals, in second variation, and positive where parallel to the atom's spin.", "The elements' parts nearly cancel, so second variation may be far off a self-consistent result.", "The dipolar part is summed over the spin density of the run without spin–orbit coupling. It leaves out each atom's field on itself, taking an atom to be all the points that lie nearest to it. With touching spheres as the atoms, it would be −0.004 meV per magnetic atom, in place of −0.005.", "In its projected form, r²SCAN sees the spin density only along the direction that is being tested, so a tilt of the spins away from that direction has no exchange field.", "By the DFT code's own check, second variation's spin–orbit part may be off even in sign, through terms of higher order in the coupling or too coarse a k-mesh.", "The finest k-mesh has 4,374 points. The directions' energies are summed on it by tetrahedra, which have no smearing but converge more slowly with the k-mesh. The density, the spin and orbital moments and the elements' shares have a Gaussian smearing of 0.1 eV. The PAW data and the cutoff, of 561 eV, are the defaults of the DFT code."]}, "run_times": {"this_property": ["r²SCAN single point (20 atoms, 162 k-points, spin-polarised): 49 s on 16 vCPUs (Intel Xeon).", "NumPy and SciPy, dipolar sum over the spin density: 7 s on 16 vCPUs (Intel Xeon).", "r²SCAN single point with force-theorem magnetic anisotropy, continued from the converged state, 3 runs (20 atoms, 162 k-points, spin-polarised): from 2.0 min to 14 min (4,374-point k-mesh for the non-self-consistent bands) on 16 vCPUs (Intel Xeon), summing to 22 min.", "Together these used 6.2 vCPU-hours."]}}